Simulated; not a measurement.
{"formula": "Zn2MoO4(SeO3)", "space_group": "P2_1", "property": "the gap and the moments in HISS, a hybrid with two range separations", "method": {"name": "a middle-range hybrid, starting from the crystal as relaxed in r²SCAN", "program": "dft", "run_in": "HISS", "in_general": "HISS has exact exchange only at middle range (Lucero et al., 2012). Spin–orbit coupling and zero-point motion are left out. Allowing for those, in our tests it usually beat HSE06 in main-group semiconductors above 1.5 eV (tetrahedral ones mostly within 0.3), copper and silver halides, and wide-gap ionic crystals, though there it stays too narrow. Narrower gaps were too wide, and transition-metal oxides' by up to 3 eV. The DFT code gives the levels and the moments, and our own scripts find the band edges among them.", "caveats": ["The authors of HISS fitted its three parameters partly to the band gaps of a small set of solids, and this crystal may have been among them."]}, "notes": ["The DFT code calculated the crystal as relaxed in r²SCAN, with no atom moved, in HISS, which has exact exchange only at middle range, on PBE: at most 36%, where two electrons are 0.8 Å apart, and none where they meet or are far apart."], "structure": {"cell": {"a": 5.146, "b": 8.321, "c": 7.228, "beta": 98.66}, "sites": [["Zn", "2a", 0.0345, 0, 0.2726], ["Zn", "2a", 0.4394, 0.1767, 0.9853], ["Mo", "2a", 0.4272, 0.665, 0.4836], ["Se", "2a", 0.0391, 0.8783, 0.8854], ["O", "2a", 0.1664, 0.3426, 0.9512], ["O", "2a", 0.2043, 0.6993, 0.8799], ["O", "2a", 0.2206, 0.514, 0.5517], ["O", "2a", 0.2522, 0.846, 0.4498], ["O", "2a", 0.2594, 0.9773, 0.0489], ["O", "2a", 0.2946, 0.1869, 0.338], ["O", "2a", 0.478, 0.109, 0.7327]], "relaxed_in": "r²SCAN", "starting_structure": "a measured one from the Crystallography Open Database"}, "values": {"band_gap_by_HISS_in_eV": 5.97, "excess_of_the_least_direct_gap_over_the_band_gap_by_HISS_in_eV": 0}, "notes_on_the_results": {"notes": ["Band gap (HISS): 5.97 eV, direct, at Γ. r²SCAN's own gap is 4.16 eV, and direct."]}, "run_times": {"this_calculation": ["HISS single point with band energies (22 atoms, 20 k-points, bands at 7 k-points): 3.1 min on 16 vCPUs (AMD EPYC)."]}}